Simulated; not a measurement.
{"film": "amorphous Ga₂O₃", "defect": "one H in an oxygen vacancy", "series": "Single H atoms in oxygen vacancies in amorphous Ga₂O₃, from site to site", "method": "Plane-wave PAW DFT in our DFT code, at the one k-point (¼, ¼, ¼) and at the film's own fixed lattice. r²SCAN found the structures, with the middle of a smooth cutoff at 330 eV in the searches and then at 540 eV. HSE06, DD-PBE0 and HISS are single points at those structures, at 510 eV. DD-PBE0 has 1/ε∞ = 0.307 of exact exchange, by the film's calculated ε∞, and HISS is a double range-separated hybrid. An even number of electrons was relaxed without spin, and then tested for a lower magnetic state in r²SCAN, but in the hybrids only at saddles with a narrow gap. \"HSE06, relaxed\" is no single point, but has each structure converged again in HSE06. At each charge DFT relaxed starting structures about the site, and for a full shell that stayed there a learned potential proposed more. The lowest form at the site was taken, which needn't be the lowest in the cell. Where hops were searched, it then settled, step by step, into any lower minimum that it reaches with its electrons kept, either over less than 0.2 eV or, if that minimum is no hop away, by a way no higher than its lowest hop. Values are for the settled form unless they say otherwise. Only forms with the H on metal were searched, and a hydroxyl beside trapped electrons may lie lower. Further electrons count as the defect's if a metal within 4.2 Å of the H has a good share of them, so their trap may be a new bond beside it. Some starts at −1 moved metals or an O by 1 to 3 Å to make room for one, and how fast such a form arises is unknown. The learned potential followed up only the first round of those starts, and only where that gave a new or lower form. A formation energy has the Fermi level at the conduction edge, counts O from ½O₂ and H from ½H₂ at rest, and has Kumagai and Oba's correction for a charge's images. A level (q/q′) is the Fermi level at which those charges tie. Levels are counted from the same method's conduction edge in the perfect cell, with its atoms at rest, so a negative one is in the gap and a positive one in the band. That edge is at Γ, from a 2×2×2 mesh. Electrons that spread over more than a quarter of the atoms are the band's, and give no value. Atoms' shares and charges, lengths and harmonic wavenumbers are r²SCAN's. A free energy adds the ideal gas and three modes for each atom that comes or goes, and no other change in the film's vibrations or edges. To see whether the glass itself had relaxed, each full shell's form was undone, with any missing O put back in the best of up to 25 holes. A form one hop away wasn't, and may include such a gain. It's the end of one of the lowest few hops, and others may end lower. In, Ga and Zn count as bonded to O within 2.65, 2.35 and 2.5 Å, and to H within 2.45, 2.2 and 2.25. A bond to O is broken or made if it passes that by 0.15 Å on both sides. Coordinates are in Å from the O, the vacant site, the H or the middle of two H.", "film's_making": "The film is modelled by 8 cubic, periodic and stoichiometric cells of 180 atoms, with no surface and no hydrogen of their own. A learned potential cooled each from a melt, at 10 K/ps from 1,900 to 700 K, at no pressure. r²SCAN relaxed the cells to zero pressure, though a cube keeps a shear stress of about 1 GPa, and aged them: it put a vacancy (neutral, and +2) or a proton at each O, or a hydride beside each metal atom, relaxed, undid that and relaxed again, and kept any form that was over 0.04 eV lower with no O–O or metal–metal bond. A wider search can still find lower ones. A sputtered or ALD film isn't made so, and its structure may differ.", "known_errors": "At 34 sites r²SCAN's search was repeated with twice the effort and another seed. Of their 60 forms, 49 kept their energy within 0.05 eV. Seven came out lower, by up to 0.4 eV (about 30% of r²SCAN's gap), and four higher, by up to 0.75. Forms in five compositions were relaxed again in cells eight times as large, in r²SCAN at the lower cutoff and with no new search. Some bare vacancies then gave their electrons to the band, and fell by 0.4 to 1.5 eV (30% of r²SCAN's gap or more), so the small cell can hold forms that a film wouldn't. They were all three neutral ones whose filled level lay within 0.3 eV of the conduction edge, three of 13 from there to 0.7, and seven of nine at +1 within 0.6, but none of 13 deeper forms. With electrons kept at the defect, 39 levels moved by 0.05 eV (root mean square; 4% of that gap), and 81 formation energies by 0.06, but 20 others, in which more than five atoms move over 0.5 Å, by 0.18 (15%). At the same structures, 16 r²SCAN levels differed in VASP by 0.04 eV, and 40 formation energies by 0.07 (root mean squares; 3 and 5% of the gap). From each method's conduction edge, 29 levels lay on average 0.57 eV higher in r²SCAN than in the RPA with G₀W₀'s edge, and 0.40 higher in HSE06 (19 and 14% of G₀W₀'s gap). DD-PBE0's and HISS's differed from the RPA's by 2 and 5% of it (root mean squares), though their gaps are 17% wider. Those tests were made before starts that rearrange the film were added at −1. With about twice the starts, that form's energy then stayed within 0.05 eV at 11 of 16 sites, fell at two, by up to 0.7 eV (about half of r²SCAN's gap), and rose at three, by up to 0.5. In cells eight times as large, 20 forms with two electrons trapped beside one H were relaxed again too. Five of the nine whose filled level lay over r²SCAN's conduction edge or within 0.3 eV of it gave them to the band, but none of 11 deeper ones. With their electrons kept, their levels moved by 0.05 eV (root mean square; 3% of r²SCAN's gap). ", "lab_check": "We found no measured thermodynamic level or formation energy of this defect in an amorphous film, so those and their trends with composition are unchecked. In crystalline ZnO, r²SCAN makes H on an O site a shallow donor, as is observed. Five of hydrogen's harmonic wavenumbers in crystalline ZnO and In₂O₃ were 5.3% from measured ones in r²SCAN (root mean square, with the stretches' anharmonicity taken out), which just misses our bar of 5%. This defect's two were 8% low and 5% high. HSE06's gap of amorphous InGaZnO₄ is 21% under measured ones, and DD-PBE0's and HISS's are 8 to 9% over.", "cell": {"atoms": "Ga72 O108", "side_Å": 12.96, "film's_density_g/cm³": 5.26}, "site": "cell 8, site 156 (Ga3), an O that was chosen at random, apart from its cell's others", "that_O_in_the_perfect_film": {"its_metals_(and_how_many_O_each_has)": "Ga at 1.90 Å (4 O), Ga at 1.90 Å (4 O), Ga at 1.98 Å (5 O)", "Bader_charge_e": -1.35, "electron's_potential_energy_over_the_mean_at_O_eV": -0.13, "atoms_within_3.5_Å_xyz": "O 0.00 0.00 0.00; Ga -1.53 1.05 -0.40; Ga 0.91 -0.74 -1.50; Ga 0.64 -0.97 1.60; O 2.04 0.34 1.69; O -0.73 -2.35 1.07; Ga -1.67 -2.09 -0.51; O -2.58 -0.49 -0.75; O -0.29 -2.16 -1.74; O 0.40 0.48 -2.75; O 2.60 -1.00 -0.86; Ga 1.69 2.11 1.15; O -2.00 1.83 1.17; O 0.41 2.93 0.07; O -0.29 -0.44 3.16; Ga -1.53 0.98 2.77; Ga 3.38 0.10 0.42; O 0.00 2.28 2.59; O -1.91 2.45 -1.53"}, "cell's_gap_eV": {"r²SCAN": 2.52, "HSE06": 3.67, "DD-PBE0": 4.97, "HISS": 4.71, "HSE06, relaxed": 3.71}, "calculated_static_permittivity_in_the_correction": 11.1, "charges": [{"charge": "+1", "starting_structures": "28", "hydrogen_is": "H on metal", "hydrogen": [{"nearest_O_Å": 2.546, "its_metals": "Ga at 1.58 Å (3 O)", "Bader_charge_e": -0.44}], "from_the_chosen_site_Å": 0.4, "film's_change": {"furthest_move": "Ga by 0.71 Å", "move_over_0.5_Å": "1 Ga and 1 O", "bonds_broken": "2 Ga–O", "bonds_made": "1 Ga–O"}, "atoms_within_3.5_Å_xyz": "H 0.00 0.00 0.00; Ga -1.33 0.84 -0.18; O -2.38 -0.76 -0.47; O 1.98 0.03 1.62; Ga 0.86 -1.37 2.04; Ga 1.41 -1.29 -1.81; O 0.65 0.15 -2.57; O 0.52 2.69 0.29; Ga -1.45 -2.33 -0.30; O -1.86 1.58 1.40; O -0.04 -2.43 -1.47; O -0.48 -2.53 1.29; Ga 1.82 1.88 1.33; O -1.84 2.20 -1.29; O 2.90 -1.29 -0.75; Ga -1.38 0.72 3.01; O 0.13 2.03 2.84", "H's_wavenumbers_cm⁻¹": [1804, 821, 649], "formation_energy_eV": {"r²SCAN": 4.27, "HSE06": 4.37, "DD-PBE0": 4.95, "HISS": 4.94, "HSE06, relaxed": 4.4}, "of_which_the_images'_correction_in_r²SCAN_eV": 0.12, "to_add_for_a_free_energy_eV": {"for its O, against 0.2 bar of O₂": {"100 °C": -0.4}, "for its H, against 0.05 bar of H₂": {"100 °C": 0.32}, "note": "Those two gases can't be in equilibrium together. In H₂, water sets a far lower potential for O, which wasn't calculated."}}, {"charge": "0", "starting_structures": "12, of which 7 gave electrons to the conduction band", "hydrogen_is": "H on metal", "hydrogen": [{"nearest_O_Å": 2.483, "its_metals": "Ga at 1.68 Å (4 O), Ga at 2.00 Å (4 O)", "Bader_charge_e": -0.5}], "trapped_electrons": {"of_the_highest_filled_level": "Ga with 4 O has 30% (and gains 0.44 e), Ga with 4 O has 5% (and gains 0.09 e)", "closest_of_those_metals": "Ga–Ga at 3.37 Å, against 3.51 in the perfect film"}, "from_the_chosen_site_Å": 0.34, "film's_change": {"furthest_move": "O by 0.84 Å", "move_over_0.5_Å": "2 O and 1 Ga", "bonds_broken": "3 Ga–O", "bonds_made": "2 Ga–O"}, "trapped_electrons'_Kohn–Sham_level_eV": {"r²SCAN": -0.18, "HSE06": -0.63, "DD-PBE0": -1.68, "HISS": -1.09, "HSE06, relaxed": -0.8}, "formation_energy_eV": {"r²SCAN": 5.1, "HSE06": 5.1, "DD-PBE0": 5.24, "HISS": 5.56, "HSE06, relaxed": 5.09}}, {"charge": "−1", "starting_structures": "83, of which 15 gave electrons to the conduction band, 2 trapped their charge elsewhere in the film and 5 went to another place or bonding", "hydrogen_is": "H on metal", "hydrogen": [{"nearest_O_Å": 2.477, "its_metals": "Ga at 1.64 Å (4 O), Ga at 2.13 Å (4 O)", "Bader_charge_e": -0.5}], "trapped_electrons": {"of_the_highest_filled_level": "Ga with 4 O has 22% (and gains 0.63 e), Ga with 3 O has 20% (and gains 0.58 e)", "closest_of_those_metals": "Ga–Ga at 2.52 Å, against 3.51 in the perfect film"}, "from_the_chosen_site_Å": 0.39, "film's_change": {"furthest_move": "O by 1.14 Å", "move_over_0.5_Å": "1 O and 2 Ga", "bonds_broken": "1 Ga–O", "bonds_made": "3 Ga–O"}, "atoms_within_3.5_Å_xyz": "H 0.00 0.00 0.00; Ga 0.72 -0.88 1.19; Ga -1.46 1.17 -1.02; O -0.67 -2.29 0.68; O 2.13 0.47 1.33; O -0.45 0.55 -2.48; O -1.78 1.85 0.66; Ga -1.51 -1.97 -0.94; O -2.54 -0.43 -0.97; O -0.21 -0.38 2.79; O -0.07 -2.00 -2.09; Ga 1.31 -0.58 -2.52; Ga -1.41 1.05 2.32; Ga 1.79 2.26 0.84; O 2.63 -0.92 -1.16; O 0.50 2.98 -0.33; O 0.11 2.37 2.23; O 1.90 -2.28 1.50; Ga 3.44 0.22 0.04", "H's_wavenumbers_cm⁻¹": [1586, 906, 722], "trapped_electrons'_Kohn–Sham_level_eV": {"r²SCAN": -1.19, "HSE06": -1.92, "DD-PBE0": -3.06, "HISS": -2.57, "HSE06, relaxed": -1.92}, "formation_energy_eV": {"r²SCAN": 4.74, "HSE06": 4.42, "DD-PBE0": 4.02, "HISS": 4.5, "HSE06, relaxed": 4.39}, "of_which_the_images'_correction_in_r²SCAN_eV": 0.12, "to_add_for_a_free_energy_eV": {"for its O, against 0.2 bar of O₂": {"100 °C": -0.4}, "for its H, against 0.05 bar of H₂": {"100 °C": 0.32}, "note": "Those two gases can't be in equilibrium together. In H₂, water sets a far lower potential for O, which wasn't calculated."}}], "level_(+1/−1)_from_the_conduction_edge_eV": {"r²SCAN": 0.23, "HSE06": 0.02, "DD-PBE0": -0.47, "HISS": -0.22, "HSE06, relaxed": -0.01}, "stable_charge_at_the_conduction_edge,_before_any_hop": {"r²SCAN": "+1", "HSE06": "+1", "DD-PBE0": "−1", "HISS": "−1", "HSE06, relaxed": "−1"}, "those_methods_agree_on_it": false, "formation_energy_of_this_site's_vacancy_with_no_H,_before_any_settling_elsewhere,_by_charge_eV": {"+2": {"r²SCAN": 5.03, "HSE06": 5.37, "DD-PBE0": 6.52, "HISS": 6.46, "HSE06, relaxed": 5.41}, "0": {"r²SCAN": 4.36, "HSE06": 4.14, "DD-PBE0": 4.19, "HISS": 4.38, "HSE06, relaxed": 4.13}}, "energy_of_filling_it_from_H₂,_for_each_H,_with_electrons_at_the_conduction_edge_eV": {"from charge 0 to +1": {"r²SCAN": -0.08, "HSE06": 0.23, "DD-PBE0": 0.76, "HISS": 0.55, "HSE06, relaxed": 0.26}, "from charge +2 to +1": {"r²SCAN": -0.76, "HSE06": -1.0, "DD-PBE0": -1.57, "HISS": -1.53, "HSE06, relaxed": -1.02}}, "notes": ["At charge 0, in r²SCAN, the highest filled level lies over the conduction edge or within 0.6 eV of it, so in a larger cell the band may take its electrons."], "note_on_the_runs": "A run of rough relaxations has up to four, with the time of all and the steps of the longest.", "run_times": ["rough r²SCAN relaxations of a search, in our DFT code, 20 runs (180 atoms): 46 to 775 s each on 8 vCPUs (AMD EPYC).", "relaxations with a learned potential, and not DFT, 3 runs (180 atoms): 7 to 8 s each on one shared H100.", "rough r²SCAN relaxations of a search, in our DFT code, 26 runs (180 atoms): 176 to 3,416 s each on 4 vCPUs (AMD EPYC, Intel Xeon).", "r²SCAN relaxation and single point, in our DFT code, 4 runs (180 atoms): 269 to 1,142 s each on 8 vCPUs (AMD EPYC, Intel Xeon).", "single points in HSE06, DD-PBE0, HISS, with the search for lower states, in our DFT code, 2 runs (180 atoms): 48 to 50 s each on one H200.", "HSE06 relaxation and single point, in our DFT code, 2 runs (180 atoms): 27 to 30 s each on one H200.", "r²SCAN force constants by finite differences, in our DFT code, 3 runs (180 atoms): 262 to 676 s each on 8 vCPUs (AMD EPYC, Intel Xeon).", "single points in HSE06, DD-PBE0, HISS, with the search for lower states, in our DFT code, 2 runs (180 atoms): 40 to 104 s each on one H100.", "HSE06 relaxation and single point, in our DFT code, 2 runs (180 atoms): 23 to 64 s each on one H100.", "the molecule O₂ in each method, in our DFT code (2 atoms): 46 s on one H200.", "the molecule H₂ in each method, in our DFT code (2 atoms): 47 s on one H200.", "single points in r²SCAN, HSE06, DD-PBE0, HISS, with the search for lower states, in our DFT code (180 atoms): 123 s on one H200.", "single points in HSE06, with the search for lower states, in our DFT code (180 atoms): 40 s on one H200."]}